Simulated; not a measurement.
{"material": "amorphous Y₀.₇Pr₀.₃O₁.₅ on monolayer MoS₂", "family": "amorphous insulators on monolayer channels", "design": {"channel": "MoS2", "host": "Y", "guest": "Pr", "share": 0.3, "nitrogen": 0}, "what": "one periodic stack of partly crystallised Y₀.₇Pr₀.₃O₁.₅ and monolayer MoS₂, with two interfaces", "formula": "Mo12Pr12Y28H8O64S24", "method": "A stack is periodic, with one perfect trigonal prismatic sheet of 12 formula units between the two faces of a film of the insulator. The film was melted and quenched alone by the learned potential PET-MAD, with every mass set to 25 u, and four hydrogens on each face, which extra anions balance (two H₂O in an oxide). Restraints kept it within 21 Å, the anions apart, and each hydrogen on an anion near its face. That potential, with D3's dispersion, laid the sheet on the film and set the stack's height. Then r²SCAN+rVV10 relaxed its atoms for up to about eight steps at Γ, and r²SCAN at one other k-point lined up the sheet and the film's middle by the potentials at their atoms. The insulator's edges are medians over 6 cells of the glass alone, which PET-MAD quenched and r²SCAN relaxed. They are from PBE0 with 1/ε∞ of exact exchange, in one snapshot of PET-MAD's zero-point and 300 K vibrations. The sheet is cut from the 2H crystal, as r²SCAN+rVV10 relaxes that. Its edges are the free sheet's in HSE06, each moved as spin–orbit coupling moves r²SCAN's. The code is our DFT code, but for the crystal, the spin–orbit shifts and the glass's ε∞, which are VASP's.", "check_against_measurements": {"summary": "This method failed its check, against 20 barriers for holes by photoemission on MoS₂ and WS₂ of one or more layers. A change of insulator was 1.31 eV off (root mean square), where 0.5 was allowed and predicting no change gives 1.28. The values were 1.0 eV off, and the worst, one each of TiO₂ and ZnO, 2.5 eV. Three changes of channel on silica were 0.95 eV off, against 0.57. Six conduction edges by internal photoemission were from 0.4 eV too low to 1.4 eV too high. These figures are from before hydrogen was tethered to the anions in the melt. The channel's gap, which the barrier for electrons subtracts, is unchecked, as are the density, the permittivity and the bonds.", "properties": {}}, "known_limit": "Where our DFT code holds a lanthanide's 4f shell in the core, it uses pslibrary's PAW files with an added f projector. That projector was set by agreement with VASP, so a repeat in VASP isn't wholly independent.", "caveats": ["The barriers rest on the dipoles of the film's faces, which the potential and the assumed amount of hydrogen set, and the standard errors leave that out. The potential feels no long-range field, and nothing keeps a film unpolarised. So a stack's barriers are for the film's middle, between faces whose own can differ by 2 eV. An insulator that is grown on a sheet may meet it quite differently, and its screening of the sheet's gap isn't included.", "A stack has a gap if r²SCAN gives it over 0.3 eV at its one k-point. The others are averaged in, and the mean is unsound if they are the majority.", "The learned potential treated Pr as La. DFT has Pr with its 4f shell in the core, so the edges leave out any 4f levels.", "By our own rule, a cell is partly crystallised if its cations' strongest Bragg peak is over half a perfect crystal's. Glassy ones have 0.15 to 0.4 of it, and some lie between.", "The hybrid's gaps of these glasses can miss those of real films by about 2 eV either way. Silica's is 9.9 eV against a measured 8.9 (Afanas'ev and Stesmans, 2000).", "The quick quench leaves defects in some films, such as molecules of water, or silicon with under four anions."], "caution": "Some of these results are doubtful; see the notes after them.", "this_stack": {"electron_barrier_ev": 3.171, "hole_barrier_ev": 0.191, "r2scan_gap_at_one_k_point_ev": 0.908}, "mean_of_all_stacks": {"electron_barrier_ev": 3.419, "hole_barrier_ev": -0.062, "percent_with_a_gap": 100.0}, "partly_crystallised": true, "strongest_bragg_peak_of_the_cations": 0.582, "closest_pair_across_without_hydrogen": {"atoms": "S–O", "angstrom": 2.8}, "hydrogens_on_no_anion": 0, "oxygens_with_two_or_more_hydrogens": 0, "quench_ps": 15.3, "structure_from_learned_potential": {"lattice_angstrom": [[11.0, 0.0, 0.0], [-5.5, 9.526, 0.0], [0.0, 0.0, 24.343]], "sites_fractional": [["Mo", 0.1579, 0.6434, 0.0614], ["S", 0.825, 0.3114, 0.9975], ["S", 0.824, 0.3088, 0.1249], ["Mo", 0.3256, 0.9762, 0.0613], ["S", 0.9874, 0.6404, 0.9988], ["S", 0.9911, 0.6432, 0.1258], ["Mo", 0.1585, 0.1437, 0.0607], ["S", 0.825, 0.809, 0.9979], ["S", 0.8243, 0.8107, 0.125], ["Mo", 0.326, 0.4779, 0.0606], ["S", 0.9906, 0.1442, 0.9975], ["S", 0.9911, 0.1427, 0.1244], ["Mo", 0.4919, 0.8088, 0.0604], ["S", 0.1584, 0.4773, 0.997], ["S", 0.159, 0.4774, 0.1246], ["Mo", 0.4915, 0.3108, 0.0604], ["S", 0.1581, 0.9736, 0.9983], ["S", 0.1586, 0.9774, 0.125], ["Mo", 0.6569, 0.6426, 0.0613], ["S", 0.3255, 0.3116, 0.9964], ["S", 0.3251, 0.3107, 0.1242], ["Mo", 0.8248, 0.9761, 0.0603], ["S", 0.4923, 0.6433, 0.9966], ["S", 0.4909, 0.6435, 0.1247], ["Mo", 0.6573, 0.1419, 0.0603], ["S", 0.3253, 0.8099, 0.9974], ["S", 0.3265, 0.811, 0.1253], ["Mo", 0.8227, 0.4761, 0.0621], ["S", 0.4904, 0.1429, 0.9965], ["S", 0.4905, 0.1445, 0.1238], ["Mo", 0.9904, 0.8084, 0.0619], ["S", 0.6585, 0.4769, 0.9973], ["S", 0.6559, 0.476, 0.1252], ["Mo", 0.992, 0.3104, 0.0611], ["S", 0.6582, 0.9757, 0.9961], ["S", 0.659, 0.9743, 0.123], ["Pr", 0.393, 0.0269, 0.4873], ["Pr", 0.1119, 0.0968, 0.4473], ["Y", 0.3927, 0.9697, 0.6315], ["O", 0.5806, 0.4905, 0.3647], ["O", 0.6898, 0.702, 0.6905], ["Pr", 0.4984, 0.9276, 0.3058], ["O", 0.059, 0.2949, 0.4123], ["Y", 0.1803, 0.9279, 0.7352], ["O", 0.3697, 0.3719, 0.7554], ["O", 0.5366, 0.2548, 0.445], ["O", 0.9818, 0.4904, 0.8114], ["Y", 0.12, 0.2419, 0.3296], ["O", 0.8813, 0.1174, 0.3198], ["O", 0.9182, 0.206, 0.7024], ["O", 0.2617, 0.1244, 0.5258], ["O", 0.3257, 0.8907, 0.8007], ["Y", 0.399, 0.3227, 0.5786], ["Y", 0.5194, 0.9544, 0.7537], ["O", 0.087, 0.2501, 0.8052], ["O", 0.8908, 0.4041, 0.475], ["Pr", 0.8334, 0.2683, 0.265], ["O", 0.2725, 0.4611, 0.3301], ["O", 0.9535, 0.7276, 0.5651], ["Y", 0.2961, 0.3291, 0.8476], ["Y", 0.5205, 0.2875, 0.7648], ["O", 0.0157, 0.709, 0.7449], ["Pr", 0.7636, 0.0462, 0.5555], ["O", 0.059, 0.0226, 0.3534], ["Y", 0.1308, 0.87, 0.3473], ["Y", 0.258, 0.9787, 0.8707], ["O", 0.1773, 0.9151, 0.44], ["O", 0.0146, 0.0107, 0.7298], ["O", 0.0102, 0.2133, 0.5657], ["Y", 0.8874, 0.2724, 0.7935], ["O", 0.8694, 0.0305, 0.47], ["O", 0.2361, 0.2271, 0.6408], ["O", 0.199, 0.466, 0.6955], ["O", 0.1393, 0.1121, 0.8917], ["Y", 0.8372, 0.891, 0.3244], ["O", 0.8552, 0.1392, 0.8679], ["O", 0.9125, 0.4044, 0.3405], ["O", 0.3889, 0.1936, 0.8372], ["O", 0.6273, 0.7932, 0.5345], ["O", 0.7262, 0.9271, 0.7833], ["Y", 0.4747, 0.6284, 0.3489], ["Y", 0.1382, 0.535, 0.3727], ["Y", 0.6082, 0.6811, 0.8112], ["O", 0.2979, 0.3977, 0.51], ["O", 0.2991, 0.2469, 0.3937], ["O", 0.0662, 0.2971, 0.246], ["Y", 0.9526, 0.0134, 0.8268], ["O", 0.6362, 0.1506, 0.343], ["O", 0.1917, 0.5929, 0.4611], ["O", 0.6118, 0.3949, 0.6827], ["O", 0.0797, 0.9075, 0.8205], ["Y", 0.8197, 0.5725, 0.3447], ["O", 0.6057, 0.4629, 0.5285], ["O", 0.4544, 0.7079, 0.7546], ["Pr", 0.2033, 0.6311, 0.7631], ["O", 0.3117, 0.8374, 0.5562], ["Pr", 0.8013, 0.1792, 0.4056], ["Y", 0.1478, 0.2457, 0.7192], ["Y", 0.4639, 0.4154, 0.4482], ["O", 0.2758, 0.7801, 0.6879], ["O", 0.4601, 0.5479, 0.606], ["O", 0.6083, 0.9985, 0.6661], ["O", 0.4196, 0.0867, 0.7127], ["Pr", 0.0385, 0.6772, 0.4781], ["O", 0.3393, 0.0113, 0.3155], ["O", 0.9189, 0.4953, 0.6616], ["Y", 0.9402, 0.6672, 0.831], ["O", 0.6506, 0.8783, 0.3722], ["O", 0.6993, 0.4026, 0.2741], ["O", 0.8099, 0.7828, 0.8654], ["Y", 0.7982, 0.9541, 0.6976], ["O", 0.1261, 0.5338, 0.5717], ["Y", 0.6914, 0.3149, 0.5184], ["O", 0.1666, 0.917, 0.6434], ["Y", 0.012, 0.3623, 0.6311], ["O", 0.6157, 0.0817, 0.231], ["O", 0.7131, 0.5451, 0.7913], ["O", 0.4862, 0.6274, 0.4408], ["O", 0.6747, 0.2041, 0.7618], ["Pr", 0.3767, 0.6448, 0.5286], ["Pr", 0.4889, 0.2427, 0.342], ["Pr", 0.7098, 0.6768, 0.587], ["O", 0.3301, 0.7284, 0.3454], ["Y", 0.0769, 0.3752, 0.4987], ["O", 0.4408, 0.5441, 0.8602], ["O", 0.8299, 0.7542, 0.4016], ["Y", 0.4373, 0.5504, 0.6937], ["O", 0.0301, 0.6596, 0.3852], ["O", 0.6184, 0.7602, 0.2754], ["O", 0.8423, 0.9217, 0.6128], ["Y", 0.0965, 0.6899, 0.6204], ["Y", 0.8015, 0.5845, 0.7089], ["Pr", 0.0786, 0.0257, 0.5927], ["O", 0.1221, 0.7424, 0.8894], ["O", 0.6387, 0.0943, 0.489], ["O", 0.5096, 0.1779, 0.587], ["Y", 0.7025, 0.812, 0.4471], ["O", 0.7963, 0.2659, 0.5897], ["Y", 0.6792, 0.2419, 0.6632], ["O", 0.9282, 0.7589, 0.2969], ["H", 0.6756, 0.4351, 0.2413], ["H", 0.6115, 0.7221, 0.2392], ["H", 0.1418, 0.3723, 0.2261], ["H", 0.5919, 0.0677, 0.1928], ["H", 0.106, 0.1193, 0.9275], ["H", 0.1388, 0.6802, 0.9116], ["H", 0.7715, 0.0933, 0.8898], ["H", 0.7969, 0.7788, 0.9049]]}, "structure_after_r2scan": {"lattice_angstrom": [[11.0, 0.0, 0.0], [-5.5, 9.526, 0.0], [0.0, 0.0, 24.343]], "sites_fractional": [["Mo", 0.1402, 0.6226, 0.065], ["S", 0.8082, 0.2902, 0.0012], ["S", 0.8069, 0.2879, 0.1293], ["Mo", 0.307, 0.9555, 0.0651], ["S", 0.9712, 0.6208, 0.0019], ["S", 0.9743, 0.6221, 0.1302], ["Mo", 0.1412, 0.123, 0.0656], ["S", 0.8077, 0.7886, 0.0017], ["S", 0.8069, 0.7896, 0.1297], ["Mo", 0.3078, 0.4571, 0.0651], ["S", 0.9747, 0.1236, 0.0016], ["S", 0.974, 0.1226, 0.1297], ["Mo", 0.4753, 0.7895, 0.0649], ["S", 0.1407, 0.4562, 0.0006], ["S", 0.1413, 0.4573, 0.129], ["Mo", 0.4738, 0.2899, 0.0644], ["S", 0.14, 0.9548, 0.0017], ["S", 0.1411, 0.9559, 0.1299], ["Mo", 0.6401, 0.6224, 0.0653], ["S", 0.3075, 0.2908, 0.0009], ["S", 0.3081, 0.2903, 0.1295], ["Mo", 0.8076, 0.9561, 0.0648], ["S", 0.4746, 0.6229, 0.0007], ["S", 0.4743, 0.6233, 0.1296], ["Mo", 0.6408, 0.1216, 0.0646], ["S", 0.3083, 0.7893, 0.0011], ["S", 0.308, 0.7893, 0.1293], ["Mo", 0.8068, 0.4556, 0.066], ["S", 0.4732, 0.122, 0.0003], ["S", 0.4739, 0.1233, 0.1278], ["Mo", 0.9741, 0.7885, 0.0659], ["S", 0.6415, 0.4567, 0.0009], ["S", 0.6391, 0.4554, 0.1295], ["Mo", 0.975, 0.29, 0.0654], ["S", 0.6414, 0.9556, 0.0001], ["S", 0.6416, 0.9557, 0.1288], ["Pr", 0.3962, 0.0401, 0.4885], ["Pr", 0.113, 0.0988, 0.4421], ["Y", 0.4101, 0.9931, 0.6301], ["O", 0.5831, 0.5014, 0.3608], ["O", 0.6972, 0.6989, 0.6853], ["Pr", 0.5104, 0.9389, 0.3054], ["O", 0.0645, 0.3053, 0.4075], ["Y", 0.1886, 0.9323, 0.7335], ["O", 0.3794, 0.3707, 0.7539], ["O", 0.5402, 0.2655, 0.443], ["O", 0.9901, 0.4946, 0.8138], ["Y", 0.123, 0.2497, 0.3265], ["O", 0.8832, 0.1221, 0.3167], ["O", 0.9213, 0.2188, 0.7031], ["O", 0.248, 0.1274, 0.5218], ["O", 0.3219, 0.8799, 0.8021], ["Y", 0.3938, 0.3309, 0.5716], ["Y", 0.5132, 0.9419, 0.7532], ["O", 0.092, 0.251, 0.805], ["O", 0.8948, 0.4093, 0.4738], ["Pr", 0.8297, 0.2706, 0.2669], ["O", 0.2731, 0.4709, 0.3231], ["O", 0.9603, 0.735, 0.5643], ["Y", 0.3064, 0.3286, 0.8449], ["Y", 0.5318, 0.2828, 0.7641], ["O", 0.0251, 0.7136, 0.7452], ["Pr", 0.7766, 0.0592, 0.5511], ["O", 0.066, 0.0285, 0.3475], ["Y", 0.1426, 0.8784, 0.3431], ["Y", 0.2616, 0.9779, 0.8688], ["O", 0.1841, 0.9225, 0.4365], ["O", 0.0186, 0.0147, 0.7277], ["O", 0.0208, 0.2224, 0.5612], ["Y", 0.8966, 0.2745, 0.7997], ["O", 0.8744, 0.0429, 0.4654], ["O", 0.2382, 0.2394, 0.6385], ["O", 0.2094, 0.4674, 0.6935], ["O", 0.147, 0.1149, 0.8926], ["Y", 0.8425, 0.8979, 0.3218], ["O", 0.8618, 0.1321, 0.8718], ["O", 0.9129, 0.4155, 0.3397], ["O", 0.3962, 0.1914, 0.8373], ["O", 0.6326, 0.8065, 0.5315], ["O", 0.7347, 0.92, 0.783], ["Y", 0.4756, 0.6343, 0.3446], ["Y", 0.1408, 0.5452, 0.3688], ["Y", 0.6156, 0.6787, 0.8107], ["O", 0.3047, 0.4104, 0.5059], ["O", 0.303, 0.2597, 0.3903], ["O", 0.0662, 0.3182, 0.2431], ["Y", 0.9567, 0.0118, 0.8243], ["O", 0.6453, 0.1614, 0.3408], ["O", 0.1982, 0.602, 0.4574], ["O", 0.6479, 0.3833, 0.6875], ["O", 0.0864, 0.9123, 0.8186], ["Y", 0.8233, 0.5806, 0.3426], ["O", 0.6095, 0.473, 0.5268], ["O", 0.4563, 0.7041, 0.7547], ["Pr", 0.1957, 0.6272, 0.754], ["O", 0.3209, 0.8472, 0.5561], ["Pr", 0.8077, 0.1948, 0.4061], ["Y", 0.1527, 0.2486, 0.7183], ["Y", 0.47, 0.4279, 0.4444], ["O", 0.2925, 0.7962, 0.6867], ["O", 0.4631, 0.5551, 0.6039], ["O", 0.6192, 0.0036, 0.6677], ["O", 0.4245, 0.0855, 0.7156], ["Pr", 0.0484, 0.6865, 0.4757], ["O", 0.3499, 0.024, 0.3102], ["O", 0.9617, 0.5158, 0.664], ["Y", 0.9468, 0.6713, 0.8299], ["O", 0.6495, 0.8853, 0.3686], ["O", 0.6898, 0.3976, 0.2724], ["O", 0.8178, 0.7844, 0.866], ["Y", 0.7999, 0.9488, 0.6959], ["O", 0.1392, 0.5444, 0.5673], ["Y", 0.695, 0.3229, 0.5198], ["O", 0.1821, 0.931, 0.6423], ["Y", 0.0363, 0.3755, 0.626], ["O", 0.6142, 0.0826, 0.2242], ["O", 0.7293, 0.5583, 0.7887], ["O", 0.4879, 0.6385, 0.4369], ["O", 0.6803, 0.1917, 0.77], ["Pr", 0.384, 0.6565, 0.5251], ["Pr", 0.494, 0.2499, 0.3436], ["Pr", 0.7127, 0.687, 0.5829], ["O", 0.3277, 0.738, 0.3403], ["Y", 0.0852, 0.3841, 0.4936], ["O", 0.4566, 0.5373, 0.8629], ["O", 0.8294, 0.7655, 0.3977], ["Y", 0.4426, 0.5522, 0.6917], ["O", 0.0312, 0.6686, 0.3829], ["O", 0.6181, 0.7738, 0.2716], ["O", 0.8468, 0.9314, 0.611], ["Y", 0.1176, 0.7079, 0.6149], ["Y", 0.8173, 0.5881, 0.7052], ["Pr", 0.083, 0.0318, 0.5921], ["O", 0.1141, 0.7514, 0.8982], ["O", 0.645, 0.1067, 0.4875], ["O", 0.4931, 0.1787, 0.5745], ["Y", 0.7029, 0.824, 0.4433], ["O", 0.8045, 0.2718, 0.5915], ["Y", 0.7297, 0.2408, 0.6745], ["O", 0.9309, 0.7635, 0.2931], ["H", 0.6674, 0.4423, 0.2433], ["H", 0.6093, 0.7369, 0.2351], ["H", 0.1475, 0.4106, 0.2401], ["H", 0.5546, 0.1228, 0.2194], ["H", 0.1042, 0.1246, 0.9256], ["H", 0.1407, 0.6845, 0.9099], ["H", 0.7688, 0.075, 0.8865], ["H", 0.8061, 0.7806, 0.9054]]}, "definitions": "The barrier for holes is the channel's valence edge less the insulator's, and that for electrons is the insulator's conduction edge less the channel's. By our own rule, the glass's valence edge passes over one filled level for every 20 anions, which in oxides usually puts it 0.2 to 0.7 eV under the highest, and with nitrogen can put it further. Its conduction edge passes over up to as many empty levels that are spread over fewer than ten atoms.", "notes_on_the_results": {"caveats": ["Half or more of this design's stacks partly crystallised, so its mean barriers aren't those of a wholly amorphous insulator."]}, "run_times": ["r²SCAN and HSE06 on the channel in our DFT code, 2 runs (3 to 12 atoms): 8 to 30 s each on 16 vCPUs (AMD EPYC, Intel Xeon).", "melt, quench and vibrations of the glass with PET-MAD, 6 runs (100 atoms): 1,886 to 2,289 s each on 4 vCPUs (AMD EPYC).", "r²SCAN relaxation of the glass in our DFT code, 6 runs (100 atoms): 121 to 597 s each on 16 vCPUs (AMD EPYC, Intel Xeon).", "levels of the glass in our DFT code, once with HSE06 and twice with dielectric-dependent PBE0, 6 runs (100 atoms): 239 to 420 s each on 16 vCPUs (AMD EPYC, Intel Xeon).", "melt and quench of the film with PET-MAD, 16 runs (112 atoms): 1,310 to 2,266 s each on 4 vCPUs (AMD EPYC).", "relaxation of the sheet on the film with PET-MAD and D3, 16 runs (148 atoms): 244 to 1,147 s each on 4 vCPUs (AMD EPYC, Intel Xeon).", "r²SCAN+rVV10 relaxation of the stack in our DFT code, 16 runs (148 atoms): 97 to 391 s each on 16 vCPUs (AMD EPYC, Intel Xeon)."]}